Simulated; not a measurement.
{"formula": "W4Co2C", "space_group": "Fd-3m", "property": "relaxed structure and formation energy", "method": {"name": "r²SCAN", "program": "our DFT code", "known_error": "On magnetic metals in our tests, it missed measured formation enthalpies by 0.08 eV per atom and volumes by 2% on average. Its competing phases and elements may have used one too. Put on one zero, their energies agreed within 0.13 meV per atom in nine of ten, but about one magnetic run in fifty ended in another state."}, "notes": ["A learned potential took the relaxation's first steps, and DFT finished it. No distortion of lower symmetry was looked for, except any that an order of spins or orbitals brings, so the crystal may be unstable against one.", "The values with spin–orbit coupling rest on a further run, with no atom moved and the spins started along c. All the others leave it out. In our tests on six compounds, our DFT code and VASP differed by 0.01 eV per atom on average in the coupling's effect on the formation energy.", "The hull is built from a list of measured and predicted phases of these elements, in the same method. Most of those were relaxed by a learned potential and then loosely by DFT, which in a few left the potential's cell as it was.", "In our tests the cohesive energies of 22 transition metals missed by 0.4 eV per atom on average, and a compound carries its elements' errors in proportion.", "The states at the Fermi level are averaged over about 0.1 eV.", "A label such as W1 counts that element's sites, in the structure's order.", "Our list of phases has no other structure of this formula, so none was compared.", "r²SCAN puts the magnetic metals Cr, Fe and Co too low in energy beside many of their compounds, so one that has been made can seem unstable, most of all where that element is among its competing phases. In our tests, the formation energies of CoSb, Co₂P, Zr₂Co, HfCo₂, FeGe, FeSi and Cr₃Si lay about 0.1 to 0.2 eV per atom above measured ones, but those of Pt's alloys with Cr or Fe (CrPt₃, FePt, FePt₃ and Fe₃Pt) lay about as far below.", "r²SCAN can give a metal moments that are too large, or that the real one lacks, and can choose the wrong order."], "structure": {"origin_choice": 2, "cell": {"a": 11.253}, "sites": [["W", "16c", 0, 0, 0], ["W", "48f", 0.4347, 0.125, 0.125], ["Co", "32e", 0.206, 0.206, 0.206], ["C", "16d", 0.5, 0.5, 0.5]], "relaxed_in": "r²SCAN", "before_relaxation": {"source": "a calculated one from the Materials Project", "space_group": "Fd-3m", "origin_choice": 2, "cell": {"a": 11.332}, "sites": [["W", "16c", 0, 0, 0], ["W", "48f", 0.4367, 0.125, 0.125], ["Co", "32e", 0.2065, 0.2065, 0.2065], ["C", "16d", 0.5, 0.5, 0.5]]}}, "values": {"formation_energy_eV_per_atom": 0.0, "energy_above_hull_meV_per_atom": 50, "cohesive_energy_eV_per_atom": 6.99, "band_gap_eV": 0.0, "states_at_fermi_level_per_eV_per_atom": 0.42, "unenhanced_sommerfeld_coefficient_mJ_per_K2_per_mol_of_atoms": 0.99, "density_g_per_cm3": 16.13, "volume_Å3_per_atom": 12.72, "magnetic_order": "ferromagnetic", "kind_of_order_is_decided_in_this_method": true, "net_moment_μB_per_formula_unit": 1.86, "formation_energy_with_spin_orbit_eV_per_atom": 0.013, "band_gap_with_spin_orbit_eV": 0.0, "states_at_fermi_level_with_spin_orbit_per_eV_per_atom": 0.48, "dimensions_of_bonding": 3, "is_polar": false, "nearest_neighbours_Å": {"W–C": 2.12, "W–Co": 2.42}, "neighbours": {"W1": "6 Co at 2.42 Å and 6 W at 2.88 Å [icosahedron]", "W2": "2 C at 2.12 Å (139° apart), 4 Co (2 at 2.70 and 2 at 2.88 Å) and 10 W (2 at 2.88, 4 at 2.97 and 4 at 3.03 Å)", "Co": "9 W (3 at 2.42, 3 at 2.70 and 3 at 2.88 Å) and 3 Co at 2.58 Å [icosahedron]", "C": "6 W at 2.12 Å [CW₆ octahedron]"}, "lowest_mixture_of_other_formulas": [{"formula": "W", "share_of_atoms": 0.429}, {"formula": "WC", "space_group": "P-6m2", "share_of_atoms": 0.286, "formation_energy_eV_per_atom": -0.177, "structure_is_from": "the Materials Project"}, {"formula": "Co", "share_of_atoms": 0.286}], "energy_above_that_mixture_meV_per_atom": 50}, "notes_on_the_results": {"notes": ["The formation energy is relative to bcc W, ferromagnetic fcc Co (lower in r²SCAN than its usual form) and graphite.", "The relaxed crystal is itself among the listed phases, one from the Materials Project, and the Materials Project or the COD lists a sample in its space group."]}, "run_times": {"relaxation_and_ground_state": ["Our DFT code, r²SCAN single point, 8 runs: from 9 s (28 atoms, 5×5×5 k-mesh, light settings) to 13 min (56 atoms, 64 k-points, spin-polarised, light settings) on 4 vCPUs, summing to 25 min.", "Our DFT code, r²SCAN single point, 7 runs (spin-polarised): from 11 s (28 atoms, 5×5×5 k-mesh, light settings) to 2.0 min (56 atoms, 256 k-points) on 16 vCPUs, summing to 4.6 min.", "Our DFT code, r²SCAN relaxation (28 atoms, 5×5×5 k-mesh, spin-polarised, 4 steps): 35 s on 4 vCPUs (AMD EPYC 9R45).", "Our DFT code, r²SCAN relaxation (56 atoms, 64 k-points, spin-polarised, 5 steps): 5 s on one H100 GPU.", "Our DFT code, r²SCAN single point (56 atoms, 64 k-points, spin-polarised, light settings): 6.3 min on 16 vCPUs (AMD EPYC).", "Our DFT code, r²SCAN single point (112 atoms, 32 k-points, spin-polarised, light settings): 33 min on 32 vCPUs (AMD EPYC).", "Our DFT code, r²SCAN single point, with its SCF unconverged (112 atoms, 32 k-points, spin-polarised, light settings): 26 min on 16 vCPUs (AMD EPYC).", "Our DFT code, r²SCAN single point with band energies (28 atoms, 8×8×8 k-mesh, bands at 47 k-points, spin-polarised): 1.9 min on 4 vCPUs (Intel Xeon 6975P-C).", "Our DFT code, r²SCAN single point with density of states (28 atoms, 4×4×4 k-mesh, 8×8×8 k-mesh for the density of states, spin-polarised): 40 s on 4 vCPUs (Intel Xeon 6975P-C).", "Our DFT code, r²SCAN+SOC single point with density of states (28 atoms, 4×4×4 k-mesh, 8×8×8 k-mesh for the density of states): 9.5 min on 16 vCPUs (AMD EPYC).", "Together these used 32 vCPU-hours and 5 s of an H100."]}}